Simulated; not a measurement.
{"formula": "La5Sn2Ge2", "space_group": "Cmce", "property": "Bader charges", "method": {"name": "r²SCAN, with Bader's analysis of the density", "program": "our DFT code", "known_error": "In our tests on over 100 crystals, our DFT code's and VASP's mean charges of an element differed by 0.01 e in the median, and by about 0.3 e at most, in perchlorates, where our DFT code's match a calculation with all the electrons."}, "notes": ["Sites are numbered by element in the order of the structure's list, and are given only where an element's atoms differ by 0.05 e or more.", "A Bader charge is not an oxidation state: in a salt it's usually smaller, and in an alloy it also counts how the atoms share the space.", "Our own script averages the atoms' charges, and gives any maximum of the density on a bond between two like atoms of a non-metal or metalloid to those atoms.", "Electrons between the atoms, as in an electride, count as an atom's unless the density has a maximum there.", "The values leave out spin–orbit coupling.", "The remaining notes are on the crystal's structure and ground state.", "r²SCAN can give a metal moments that are too large, or that the real one lacks, and can choose the wrong order."], "caution": "The crystal's structure or ground state is in some doubt; see the notes after the results.", "structure": {"cell": {"a": 16.12, "b": 8.364, "c": 8.398}, "sites": [["La", "4a", 0, 0, 0], ["La", "16g", 0.1334, 0.1754, 0.3273], ["Sn", "8d", 0.207, 0, 0], ["Ge", "8f", 0, 0.1164, 0.6171]], "relaxed_in": "r²SCAN", "starting_structure": "a calculated one from the Alexandria database"}, "values": {"mean_charges_e": {"La": 1.35, "Sn": -1.75, "Ge": -1.64}, "charges_of_unlike_sites_e": {"La1": 1.23, "La2": 1.39}, "mean_basin_volumes_Å3": {"La": 25.8, "Sn": 43.6, "Ge": 33.5}}, "ground_state": {"method": "r²SCAN", "program": "our DFT code", "energy_above_hull_meV_per_atom": 40, "magnetic_order": "ferromagnetic", "kind_of_order_is_decided_in_this_method": false}, "notes_on_the_results": {"notes": ["The remaining notes are on the crystal's structure and ground state.", "The magnetic order is undecided, since the lowest states are too close to rank with confidence."]}, "run_times": {"this_property": ["Our DFT code, r²SCAN single point with Bader charges (18 atoms, 288 k-points, spin-polarised): 2.3 min on 16 vCPUs (AMD EPYC)."]}}